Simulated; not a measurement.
{"material": "amorphous Ta₅₆Si₄₄ oxide", "family": "amorphous high-κ oxides", "design": {"base": "Ta", "second": "Si", "second_percent": 44, "third": null, "third_percent": 0, "fourth": null, "fourth_percent": 0, "nitrogen": 0}, "nominal_atomic_percent": {"O": 69.51, "Si": 13.41, "Ta": 17.07}, "method": "One cell of this glass, which learned potentials quenched from the melt and DFT then relaxed. One cell's values scatter about the glass's. Springs kept the hot anions from pairing. So fast a quench leaves more disorder than a real glass has, and the composition may really crystallise or unmix. VASP then calculated the cells in r²SCAN+rVV10 at one k-point, without spin. A cell counts as relaxed if no force is over 0.15 eV/Å. A learned potential proposes how the ions follow a strain or a field, and directions in which it slides are pinned. That can leave one cell's modulus a fifth too high. The moduli are Voigt's averages, an upper bound. Neighbours are counted within 1.32 times the cation's usual distance to its three nearest anions, and their means are over the cations. The mean bond length averages each kind of bond's median. The formation energy is from the elements' crystals and molecules, whose runs had their own cutoff and k-meshes, with no correction. The electrons' responses are plain r²SCAN's. The spectrum is of independent electrons on a finer mesh, with the empty bands raised by HSE06's shift. Tauc's line is fitted where α is 30,000 to 200,000 per cm, and no gap is given where it ends well below the cells' lowest transitions. The index is at 633 nm, from ε∞ in a finite field, with that spectrum's dispersion.", "check_against_measurements": {"summary": "Against measurements on dense films and bulk glasses of oxides and oxynitrides, this method's mean error, and its root-mean-square error in a change, were: density 1% low and 5% (45 cases); Young's modulus 18% low and 21% (29 cases); index 1% high and 3% (34 cases); dielectric constant κ 3% low and 37% (76 cases); Tauc gap 13% low and 23% (31 cases, and 1 with no value). Over amorphous materials of all sorts, they were 1% high and 2% for 50 bond lengths, and 1% high and 13% for 53 coordination numbers. No formation energy or thermal conductivity was compared.", "properties": {"density": {"bar": "met", "least_change_taken_as_resolved": "12%"}, "Young's modulus": {"bar": "missed, with an error in a change of 21% (23% among films), against a bar of 11% and 64% for predicting no change", "least_change_taken_as_resolved": "26%"}, "refractive index": {"bar": "missed, with an error in a change of 4.1% among films, against a bar of 3.5% and 19% for predicting no change", "least_change_taken_as_resolved": "7%"}, "dielectric constant κ": {"bar": "missed, with an error in a change of 37% (45% among films), against a bar of 15% and 90% for predicting no change", "least_change_taken_as_resolved": "57%"}, "Tauc gap": {"bar": "missed, with an error in a change of 23%, against a bar of 9% and 39% for predicting no change", "least_change_taken_as_resolved": "26%"}, "mean bond length": {"bar": "missed, with an error in a change of 2.7% among films, against a bar of 2% and 22% for predicting no change", "least_change_taken_as_resolved": "4%"}, "mean coordination number": {"bar": "missed, with an error in a change of 13% (15% among films), against a bar of 10% and 69% for predicting no change", "least_change_taken_as_resolved": "17%"}}}, "atoms_in_the_cell": {"O": 71, "Si": 13, "Ta": 18}, "density_g_per_cm3": 5.043, "youngs_modulus_gpa": 75.079, "mean_coordination": 4.645, "mean_bond_length_angstrom": 1.814, "formation_energy_ev_per_atom": -2.982, "static_dielectric_constant": 8.826, "refractive_index": 1.791, "tauc_gap_ev": 5.089, "bulk_modulus_gpa": 51.446, "shear_modulus_gpa": 29.87, "electronic_dielectric_constant": 3.109, "hse06_gap_between_levels_at_gamma_ev": 5.142, "failures": [], "structure_from_the_learned_potential": {"cubic_cell_side_angstrom": 11.628, "positions_angstrom": {"O": [[6.467, 5.566, 5.15], [9.736, 5.152, 0.148], [4.408, 9.857, 10.883], [7.857, 1.349, 4.484], [10.186, 9.865, 9.643], [11.617, 11.612, 0.112], [5.747, 10.183, 8.313], [1.948, 5.095, 8.381], [2.04, 11.365, 9.987], [5.42, 2.796, 0.102], [2.483, 9.028, 3.6], [7.646, 3.809, 3.608], [6.792, 8.281, 10.099], [5.66, 7.099, 0.544], [11.301, 0.54, 8.918], [10.746, 8.382, 1.899], [7.874, 8.77, 7.816], [2.954, 7.074, 1.75], [7.79, 10.717, 9.711], [0.389, 1.369, 2.437], [2.39, 0.819, 0.756], [10.15, 9.223, 6.455], [5.196, 0.204, 0.823], [3.295, 0.555, 7.801], [7.174, 3.584, 9.508], [9.317, 0.873, 11.245], [4.648, 7.481, 3.611], [3.441, 4.799, 0.897], [11.456, 5.932, 6.252], [4.848, 5.142, 10.195], [1.597, 8.116, 6.716], [4.293, 9.486, 1.864], [2.55, 10.328, 5.862], [2.517, 0.155, 3.717], [6.737, 1.802, 2.142], [10.646, 7.597, 10.985], [9.256, 2.106, 2.342], [7.737, 3.417, 6.223], [6.798, 8.245, 5.45], [5.406, 1.291, 9.599], [0.97, 1.167, 6.61], [2.091, 3.474, 6.083], [10.084, 11.088, 2.293], [9.089, 5.436, 5.098], [3.141, 9.469, 8.343], [2.002, 3.496, 2.752], [0.02, 4.568, 10.109], [1.964, 9.819, 0.28], [10.762, 7.541, 8.358], [8.847, 9.356, 4.112], [8.002, 11.122, 6.221], [10.071, 5.979, 2.631], [4.082, 5.765, 6.166], [0.359, 10.314, 4.258], [3.082, 7.362, 10.551], [4.456, 3.444, 8.097], [8.72, 1.13, 8.221], [10.028, 1.853, 6.001], [8.155, 7.534, 0.746], [4.24, 8.338, 6.277], [6.142, 1.209, 6.858], [1.625, 2.634, 9.119], [11.343, 3.828, 4.53], [0.935, 8.786, 9.644], [0.533, 5.241, 0.891], [1.131, 5.954, 3.622], [6.581, 9.604, 0.727], [11.379, 3.658, 7.668], [11.113, 2.802, 0.391], [10.965, 7.724, 4.594], [4.144, 2.04, 2.32]], "Si": [[10.983, 8.473, 9.674], [7.065, 9.468, 9.007], [0.793, 4.043, 8.847], [2.918, 9.061, 6.807], [7.872, 2.265, 3.159], [6.821, 8.156, 0.081], [5.376, 1.738, 1.321], [1.524, 11.335, 11.572], [11.096, 4.32, 11.602], [3.566, 8.297, 2.66], [7.732, 4.557, 5.047], [1.973, 10.383, 4.345], [5.09, 10.258, 0.673]], "Ta": [[10.478, 1.135, 1.27], [5.337, 7.102, 5.295], [5.117, 0.327, 8.099], [4.163, 6.184, 11.522], [8.095, 1.536, 6.392], [9.465, 0.044, 9.607], [2.282, 1.577, 2.48], [0.004, 2.757, 6.046], [11.408, 7.743, 6.573], [10.493, 9.579, 3.298], [2.694, 9.2, 10.191], [9.876, 6.903, 0.942], [1.435, 0.9, 8.437], [10.843, 5.734, 4.347], [3.231, 4.442, 7.13], [1.923, 5.247, 2.12], [8.316, 9.37, 6.023], [5.526, 3.272, 9.863]]}}, "structure_relaxed_by_dft": {"cubic_cell_side_angstrom": 11.614, "positions_angstrom": {"O": [[6.447, 5.558, 5.155], [9.646, 5.103, 0.115], [4.424, 9.87, 10.868], [7.806, 1.355, 4.53], [10.147, 9.818, 9.695], [0.005, 0.029, 0.077], [5.74, 10.136, 8.301], [1.954, 5.058, 8.381], [2.071, 11.374, 9.964], [5.407, 2.802, 0.107], [2.483, 9.021, 3.582], [7.666, 3.81, 3.638], [6.797, 8.259, 10.097], [5.643, 7.1, 0.561], [11.286, 0.459, 8.878], [10.748, 8.325, 1.912], [7.891, 8.74, 7.813], [2.958, 7.07, 1.722], [7.772, 10.713, 9.694], [0.402, 1.336, 2.447], [2.407, 0.883, 0.733], [10.16, 9.228, 6.445], [5.19, 0.218, 0.86], [3.28, 0.578, 7.743], [7.195, 3.472, 9.453], [9.287, 0.875, 11.265], [4.638, 7.462, 3.605], [3.306, 4.799, 0.747], [11.478, 5.916, 6.235], [4.919, 5.135, 10.157], [1.607, 8.118, 6.735], [4.305, 9.475, 1.86], [2.533, 10.333, 5.845], [2.545, 0.156, 3.684], [6.74, 1.825, 2.157], [10.672, 7.535, 10.979], [9.262, 2.066, 2.402], [7.714, 3.439, 6.261], [6.792, 8.246, 5.449], [5.34, 1.248, 9.624], [0.95, 1.144, 6.556], [2.084, 3.461, 6.065], [10.093, 11.033, 2.255], [9.084, 5.449, 5.139], [3.142, 9.53, 8.325], [1.961, 3.527, 2.689], [0.008, 4.52, 10.096], [1.984, 9.85, 0.284], [10.752, 7.525, 8.357], [8.82, 9.366, 4.103], [8.022, 11.125, 6.262], [10.013, 5.933, 2.638], [4.074, 5.787, 6.213], [0.363, 10.315, 4.231], [3.128, 7.375, 10.464], [4.44, 3.405, 8.118], [8.733, 1.142, 8.244], [9.997, 1.878, 5.994], [8.166, 7.52, 0.738], [4.242, 8.361, 6.27], [6.143, 1.21, 6.908], [1.59, 2.587, 9.098], [11.33, 3.821, 4.489], [0.938, 8.795, 9.65], [0.42, 5.308, 0.884], [1.099, 5.976, 3.576], [6.596, 9.6, 0.731], [11.355, 3.657, 7.628], [11.099, 2.799, 0.431], [10.943, 7.718, 4.594], [4.15, 2.094, 2.34]], "Si": [[10.974, 8.445, 9.682], [7.064, 9.442, 8.995], [0.779, 4.01, 8.823], [2.917, 9.077, 6.797], [7.868, 2.26, 3.195], [6.82, 8.139, 0.096], [5.376, 1.757, 1.34], [1.546, 11.369, 11.544], [11.034, 4.303, 11.581], [3.572, 8.285, 2.647], [7.729, 4.568, 5.073], [1.978, 10.386, 4.318], [5.105, 10.258, 0.681]], "Ta": [[10.463, 1.112, 1.29], [5.33, 7.105, 5.3], [5.089, 0.295, 8.103], [4.166, 6.179, 11.456], [8.073, 1.558, 6.433], [9.46, 0.033, 9.626], [2.289, 1.607, 2.47], [0.012, 2.742, 6.009], [11.406, 7.73, 6.579], [10.485, 9.53, 3.302], [2.703, 9.226, 10.174], [9.874, 6.843, 0.937], [1.429, 0.861, 8.383], [10.833, 5.718, 4.34], [3.235, 4.414, 7.122], [1.879, 5.279, 2.056], [8.319, 9.372, 6.024], [5.535, 3.236, 9.844]]}}, "run_times": ["melt and quench on the learned potential PET-MAD-S 1.6 (with VASP's single points, to correct its pressure), 6 runs (98 to 102 atoms): 6,435 to 11,784 s each on 4 vCPUs (AMD EPYC).", "r²SCAN+rVV10 relaxation in VASP, 6 runs (98 to 102 atoms): 478 to 1,352 s each on 16 vCPUs (AMD EPYC).", "r²SCAN response to a field in VASP, 4 runs (98 to 102 atoms): 1,201 to 3,698 s each on 16 vCPUs (AMD EPYC, Intel Xeon).", "r²SCAN+rVV10 force constants in VASP, 4 runs (98 to 102 atoms): 814 to 1,143 s each on 16 vCPUs (AMD EPYC).", "r²SCAN+rVV10 elastic constants in VASP, 6 runs (98 to 102 atoms): 890 to 1,571 s each on 16 vCPUs (AMD EPYC, Intel Xeon).", "HSE06 levels in VASP, 4 runs (98 to 102 atoms): 170 to 299 s each on 16 vCPUs (AMD EPYC, Intel Xeon).", "r²SCAN optical spectrum in VASP, 4 runs (98 to 102 atoms): 394 to 1,094 s each on 16 vCPUs (AMD EPYC).", "r²SCAN response to a field in VASP (again, by damped steps, as the Born charges had missed their sum rule), 3 runs (98 to 102 atoms): 2,968 to 4,020 s each on 16 vCPUs (AMD EPYC, Intel Xeon)."]}